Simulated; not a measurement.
{"formula": "YF3", "space_group": "P6_3/m", "property": "Bader charges", "method": {"name": "r²SCAN, with Bader's analysis of the density", "program": "our DFT code", "known_error": "In our tests on over 100 crystals, our DFT code's and VASP's mean charges of an element differed by 0.01 e in the median, and by about 0.3 e at most, in perchlorates, where our DFT code's match a calculation with all the electrons."}, "notes": ["A Bader charge is not an oxidation state: in a salt it's usually smaller, and in an alloy it also counts how the atoms share the space.", "Our own script averages the atoms' charges, and gives any maximum of the density on a bond between two like atoms of a non-metal or metalloid to those atoms.", "The remaining notes are on the crystal's structure and ground state.", "The gap of a halide in r²SCAN is typically 25 to 35% too narrow, by our tests."], "values": {"mean_charges_e": {"Y": 2.42, "F": -0.81}, "mean_basin_volumes_Å3": {"Y": 11.5, "F": 13.3}}, "structure": {"cell": {"a": 5.872, "c": 3.576}, "sites": [["Y", "2c", "1/3", "2/3", 0.25], ["F", "6h", 0.4053, 0.0855, 0.25]], "relaxed_in": "r²SCAN", "starting_structure": "a calculated one from the Open Quantum Materials Database"}, "ground_state": {"method": "r²SCAN", "program": "our DFT code", "energy_above_hull_meV_per_atom": 18, "magnetic_order": "none"}, "notes_on_the_results": {"notes": ["The basins leave out 3% of the cell, where the density is under 0.001 electrons per bohr³.", "The remaining notes are on the crystal's structure and ground state.", "The crystal lies 18 meV per atom above another structure of this formula, a measured one (COD 4124705) in space group Pnma."]}, "run_times": {"this_property": ["Our DFT code, r²SCAN single point with Bader charges (8 atoms, 539 k-points): 7 s on 4 vCPUs (AMD EPYC)."]}}